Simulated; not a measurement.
{"formula": "RhRuS4", "space_group": "P2_1/c", "property": "orbital make-up of the electronic states", "method": {"name": "r²SCAN, with Löwdin's projections of the states", "program": "our DFT code", "known_error": "In our tests on 61 crystals, our DFT code and VASP agreed within 0.05 eV on a centre and 1 point on a share nine times in ten, but another choice of orbitals often changes a share by 10 to 60% of itself, and typically moves a centre by 0.1 eV, or by 0.3 for an early metal's d and 0.7 for a metal's p."}, "notes": ["Our DFT code projects the states on free atoms' orbitals, made orthogonal by Löwdin's method, and our own script averages over energy, so counts and shares are approximate.", "A shell's centre is the mean energy of the middle 80% of its filled states, over all its element's atoms, and its marks are the means around their 10% and 90% points. Its count includes its share of the bonds, so a formally empty shell has one too.", "Energies are from the Fermi level, and states are counted down to −12 eV, or −17 for S 3p. A shell may have gaps between its marks, so its centre is a mean and needn't be a level. Weight in a distant band can pull a mark far out, and the centre too.", "Densities of states are of both spins, and are converged to about 5%, except beside narrow peaks and in dips. Those at the Fermi level are averaged over about 0.1 eV, so beside a steep edge they take in its tail.", "The rest of the states lies in shells that aren't named, such as most elements' outer s, or in no orbital, as between the atoms. Most metals' empty p shells aren't projected on, so their neighbours' counts and shares take in part of that weight."], "caution": "The crystal's structure or ground state is in some doubt; see the notes after the results.", "structure": {"cell": {"a": 5.652, "b": 5.678, "c": 5.703, "beta": 89.45}, "sites": [["Rh", "2a", 0, 0, 0], ["Ru", "2d", 0.5, 0, 0.5], ["S", "4e", 0.1148, 0.109, 0.393], ["S", "4e", 0.3913, 0.6159, 0.3844]], "relaxed_in": "r²SCAN", "starting_structure": "a calculated one from the Materials Project"}, "values": {"filled_shells": {"Rh 4d": {"electrons_per_atom": 8.0, "centre_eV": -3.78, "lower_mark_eV": -6.9, "upper_mark_eV": -2.1}, "Ru 4d": {"electrons_per_atom": 7.1, "centre_eV": -3.51, "lower_mark_eV": -7.1, "upper_mark_eV": -2.0}, "S 3p": {"electrons_per_atom": 4.2, "centre_eV": -5.94, "lower_mark_eV": -8.5, "upper_mark_eV": -2.8}}, "states_at_the_fermi_level_per_eV_per_atom": 0.32, "mean_states_per_eV_per_atom_in_ranges_from_the_fermi_level": {"−1.5 to 0 eV": 0.11, "−0.3 to 0 eV": 0.44, "0 to 0.3 eV": 0.4, "0 to 1.5 eV": 0.7}, "shares_at_the_fermi_level_percent": {"S 3p": 38, "Rh 4d": 36, "Ru 4d": 12, "the rest": 13}, "states_at_the_fermi_level_per_eV_per_atom_of_its_element": {"Rh 4d": 0.69, "Ru 4d": 0.24, "S 3p": 0.19}}, "ground_state": {"method": "r²SCAN", "program": "our DFT code", "energy_above_hull_meV_per_atom": 53, "magnetic_order": "antiferromagnetic"}, "notes_on_the_results": {"notes": ["Within 1.5 eV of the Fermi level the density of states, per eV and atom and averaged over about 0.1 eV, is highest (0.92) at +1.20 eV. Unaveraged, it is under 0.002, as in a gap or a very light band, from about −1.77 to −0.72 eV.", "The remaining notes are on the crystal's structure and ground state.", "DFT often gives a metal weak moments that the real one lacks, so this one's may not be real.", "The ground state leaves out spin–orbit coupling, which is strong on Rh, and can change or remove the moments, and with them the order and any gap."]}, "run_times": {"this_property": ["Our DFT code, r²SCAN single point with density of states (24 atoms, 144 k-points, 864-point k-mesh for the density of states, spin-polarised): 1.8 min on 16 vCPUs (AMD EPYC)."]}}